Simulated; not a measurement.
{"formula": "CsAuSe2", "space_group": "P4/mbm", "property": "spin–orbit splittings at the band edges", "method": {"name": "r²SCAN with spin–orbit coupling", "program": "dft", "known_error": "In our tests on 11 semiconductors with no atom heavier than tellurium, r²SCAN's split-off energies were typically 5% under the measured ones (in Carrier and Wei, arXiv:cond-mat/0403409), while its gaps are usually too narrow, and its spin splittings have had only one test against measurement (Sakano et al., arXiv:1205.3005)."}, "notes": ["The bands, and so the gap, were made self-consistent with spin–orbit coupling, with no atom moved.", "The crystal has an inversion, which with time reversal keeps every level twofold, so no band's spins are split.", "Coordinates of k are in the reciprocal axes of the conventional cell."], "caution": "The crystal's structure or ground state is in some doubt; see the notes after the results.", "structure": {"cell": {"a": 8.215, "c": 3.744}, "sites": [["Cs", "2a", 0, 0, 0], ["Au", "2d", 0, 0.5, 0], ["Se", "4h", 0.1414, 0.6414, 0.5]], "relaxed_in": "r²SCAN+rVV10", "starting_structure": "a calculated one, made by putting other elements into a structure from the Materials Project or the Crystallography Open Database and relaxing it with the learned potential PET-OMat"}, "values": {"r²SCAN_gap_without_the_coupling_eV": 1.06, "r²SCAN_gap_with_the_coupling_eV": 1.06, "valence_top_at": "M", "conduction_bottom_at": "near k = (0.5, 0.5, 0.23)", "valence_spin_splitting_meV": 0, "valence_spin_splitting_coefficient_α_eV_Å": 0, "conduction_spin_splitting_meV": 0, "conduction_spin_splitting_coefficient_α_eV_Å": 0}, "ground_state": {"method": "r²SCAN+rVV10", "program": "dft", "energy_above_hull_meV_per_atom": 0, "magnetic_order": "none"}, "notes_on_the_results": {"notes": ["Without the coupling, neither edge is a threefold level that lies clear of the other bands, so no split-off energy is given.", "The remaining notes are on the crystal's structure and ground state.", "Learned potentials relaxed some other structures of this formula and put them higher, and DFT didn't calculate them, so one may still be lower.", "At its size, the gap in r²SCAN+rVV10 is typically 20 to 40% too narrow, by our tests, and can be under half the real one."]}, "run_times": {"this_property": ["r²SCAN single point, 2 runs (8 atoms): 5 s (32 k-points) and 8 s (160 k-points) on 4 vCPUs (AMD EPYC).", "r²SCAN single point with band energies, 3 runs (8 atoms, 32 k-points): from 13 s (bands at 18 k-points) to 20 s (bands at 61 k-points) on 4 vCPUs (AMD EPYC), summing to 48 s.", "r²SCAN+SOC single point with band energies (8 atoms, 32 k-points, with a search for the band edges over many further k-points): 11 s on 16 vCPUs (AMD EPYC).", "Together these used 7.0 vCPU-minutes."]}}